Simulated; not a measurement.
{"formula": "LaCo4Cu", "space_group": "P-6m2", "property": "plasma frequency and Fermi velocity", "method": {"name": "r²SCAN", "program": "The DFT code and BoltzTraP2 26.3.1", "known_error": "In our tests on 28 metals, its plasma frequencies missed the measured ones by 13% in the median and were mostly too high, most of all in the magnets Fe and FeSn, at 1.7 and 2.6 times the measured."}, "notes": ["BoltzTraP2 interpolated the bands from 189 irreducible k-points. The sums over the Fermi surface are at 300 K, without spin–orbit coupling. The plasma frequency is Drude's, unscreened. All electrons are taken to have one mean free path λ, which isn't calculated. Correlations that make electrons heavier are left out.", "These are the figures of the magnetic order that is given, and can change much with that order.", "The remaining notes are on the crystal's structure and ground state.", "r²SCAN puts the magnetic metals Cr, Fe and Co too low in energy beside many of their compounds, so one that has been made can seem unstable, most of all where that element is among its competing phases.", "r²SCAN can give a metal moments that are too large, or that the real one lacks, and can choose the wrong order."], "caution": "The crystal's structure or ground state is in some doubt; see the notes after the results.", "structure": {"cell": {"a": 5.031, "c": 3.998}, "sites": [["La", "1a", 0, 0, 0], ["Co", "1c", "1/3", "2/3", 0], ["Co", "3k", 0.4992, 0.5008, 0.5], ["Cu", "1e", "2/3", "1/3", 0]], "relaxed_in": "r²SCAN", "starting_structure": "a guess, made by putting other elements into another crystal's structure, and relaxing or resizing it with learned potentials"}, "values": {"plasma_frequency_eV": 3.97, "rms_fermi_velocity_1e5_m_per_s": 3.5, "resistivity_times_mean_free_path_1e-16_ohm_m2": 13.5, "lowest_plasma_frequency_eV": 3.44, "highest_plasma_frequency_eV": 4.87, "resistivity_times_mean_free_path_along_best_axis_1e-16_ohm_m2": 9.98, "resistivity_times_mean_free_path_along_worst_axis_1e-16_ohm_m2": 16.3, "spin_polarisation_of_current_percent": 44}, "ground_state": {"method": "r²SCAN", "program": "dft", "energy_above_hull_meV_per_atom": 121, "magnetic_order": "ferromagnetic"}, "notes_on_the_results": {"notes": ["The plasma frequency is 3.44 eV in the ab plane and 4.87 along c, with a root mean square of 3.97.", "The resistivity times λ is 16.3 × 10⁻¹⁶ Ω m² in the ab plane and 9.98 along c, with a harmonic mean of 13.5.", "The mean plasma frequency is 3.37 eV for the majority spin and 2.10 eV for the minority spin, which add in squares. In these sums the two spins have 0.16 and 0.56 states per eV and atom, with root-mean-square velocities of 6.36 and 2.10 × 10⁵ m/s. With one relaxation time, the current's spin polarisation is 44%, in favour of the majority spin.", "The remaining notes are on the crystal's structure and ground state.", "The search of magnetic orders also led to another form, with space group Amm2 and 14.86 Å³ per atom, which is 8 meV per atom lower, and which the energy above the hull doesn't count."]}, "run_times": {"this_property": ["r²SCAN single point with band energies (6 atoms, 1,400 k-points, bands at 84 k-points, spin-polarised): 28 s on 4 vCPUs (AMD EPYC).", "r²SCAN single point with band energies, 2 runs (6 atoms, 1,400 k-points, spin-polarised): 17 s (bands at 189 k-points) and 30 s (bands at 320 k-points) on 16 vCPUs (AMD EPYC).", "BoltzTraP2, band interpolation and Boltzmann transport, 2 runs (6 atoms, 12 bands): 14 s (84 irreducible k-points) and 14 s (189 irreducible k-points) on 4 vCPUs (AMD EPYC).", "Together these used 16 vCPU-minutes."]}}